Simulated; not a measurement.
{"formula": "AuOF", "space_group": "R-3", "property": "point defect", "of": {"defect": "F on O's site"}, "method": {"name": "r²SCAN supercell at one k-point, searched from several starting structures in PBEsol, relaxed in VASP, given its energies by single points in our DFT code, corrected for its size, and set against HSE06's band edges", "program": "VASP 6.6.1 for the supercells' structures, with our DFT code for their energies, our DFT code for the band edges and the permittivity, and pydefect 0.10.1 for the correction", "known_error": "This sort of defect wasn't checked systematically, but donors' levels deeper than 0.1 eV were 0.4 eV from measured ones on average, and anion vacancies' 0.6 eV; formation energies were 0.5 eV off for Schottky and Frenkel pairs, nearly all in halides, and a like calculation of neutral oxygen vacancies was 0.8 eV off. All those tests but the oxygen vacancies' had VASP's energies for the supercells, and not our DFT code's. The cells weren't relaxed again in our DFT code, which would usually change the energies only slightly. A capture's relaxation and emission peak are more sensitive to that."}, "notes": ["Charges from +1 to −1 were calculated, in a supercell of 72 atoms whose images lie 11.3 Å apart. There, at one mean-value k-point, away from Γ, VASP relaxed nine defect structures with PBEsol, and then, with r²SCAN, the best at each charge that the defect held. A relaxation stops, often at its first step in the second functional, once it is predicted to gain under 4 meV more in the first or 8 meV in the second, and that gain is counted. One that runs out of steps may have up to 50 meV left. The size correction (after Kumagai and Oba) uses a static permittivity of 4.9 to 5.1 by axis.", "The remaining notes are on the crystal's structure and ground state.", "In our tests on compounds of Rh, Ir, Pd, Pt or Au with oxygen or a halogen, the gap in r²SCAN was typically 30 to 50% narrower than HSE06's, which may itself be too wide."], "caution": "Some of these results are doubtful; see the notes after them.", "structure": {"cell": {"a": 13.35, "c": 6.239}, "sites": [["Au", "18f", 0.0537, 0.4658, 0.1795], ["O", "18f", 0.0054, 0.5837, 0.1201], ["F", "18f", 0.0725, 0.2136, 0.7899]], "relaxed_in": "r²SCAN", "starting_structure": "a guess, made by putting other elements into another crystal's structure, and relaxing or resizing it with learned potentials"}, "values": {"host_band_gap_eV": 3.23, "stable_charges": [1, 0, -1], "transition_levels": [{"charges": "+1/0", "above_valence_band_eV": 1.95, "below_conduction_band_eV": 1.28}, {"charges": "0/-1", "above_valence_band_eV": 2.91, "below_conduction_band_eV": 0.32}], "formation_energy_with_fermi_level_at_valence_band_top_eV": {"+1": -0.45, "0": 1.5, "-1": 4.4}, "formation_energy_with_fermi_level_in_mid_gap_eV": 1.16, "growth_for_these_energies": {"chemical_potentials_from_elements_at_0_K_eV": {"F": -1.56, "O": -0.38}, "in_equilibrium_with": ["elemental Au", "solid Au₃F₈ from the Materials Project"]}, "unpaired_electrons": {"+1": 0, "0": 1, "-1": 0}, "capture_of_a_carrier": {"charge_before": 0, "captures": "hole", "zero_phonon_line_eV": 1.95, "relaxation_energy_eV": 0.22, "mean_phonon_energy_meV": 56, "huang_rhys_factor": null, "classical_barrier_to_nonradiative_capture_eV": null, "emission_peak_if_radiative_eV": 1.73, "emission_width_at_300_K_eV": 0.29}}, "ground_state": {"method": "r²SCAN", "program": "our DFT code", "energy_above_hull_meV_per_atom": 0, "magnetic_order": "none"}, "notes_on_the_results": {"notes": ["Aligned by the mean electrostatic potential, HSE06's valence-band top lies 0.87 eV below r²SCAN's, and its conduction-band bottom 0.53 eV above r²SCAN's, whose gap is 1.83 eV with the supercell's settings. These values leave out spin–orbit coupling, which narrows the ground state's gap by 0.03 eV. Unless it is said below, a deep level stays put while those edges move, so its depth changes by that edge's shift.", "The formation energies and levels are from single points in our DFT code with r²SCAN, at the same k-point, on the structures that VASP relaxed: the perfect cell's and the defect's at charges of +1, 0 and −1. The elements' energies are our DFT code's too, as the chemical potentials are. The structures, the spins, the orbitals that decide which states count and the relaxation that follows a capture are VASP's. So are r²SCAN's own gap and band edges above.", "At a charge of +1, it has 3 Au at 2.07 to 2.14 Å, where O had 3 Au at 1.98 to 2.01 Å. At a charge of 0, with one unpaired electron and 62% of the atoms' spin on three Au and one O, it has 3 Au at 2.07 to 2.20 Å, where O had 3 Au at 1.98 to 2.01 Å. At a charge of −1, it has 3 Au at 2.10 to 2.20 Å, where O had 3 Au at 1.98 to 2.01 Å.", "By these energies the crystal can't form from F₂ and O₂ at 1000 K and 1 bar (−1.09 eV for F and −1.10 eV for O), so the growth that needs the least of those gases is taken, whether or not it is the best.", "At a charge of 0 the defect can capture a hole from the valence-band top, which frees 1.95 eV. The atoms then move, by 2.3 amu^½ Å in mass-weighted distance, and give 0.22 eV to phonons, so the emission peaks at 1.73 eV. Of that relaxation, 0.07 eV is the correction for the cell's size, mostly for the ions' polarisation beyond it. The motion and its forces are only those within the cell. By the forces that set off that motion, the phonons' mean energy is 56 meV. That makes the band 0.26 eV wide at half its height in the cold, and 0.29 eV at 300 K. The classical barrier to capture and the Huang–Rhys factor are too sensitive to the small forces that were left on the initial structure to be given. Any error in HSE06's gap passes into these energies. Stiff modes rule the phonons' mean energy, and far softer ones the atoms' motion, so a Huang–Rhys factor made from that energy couldn't be trusted. In our tests in GaN, this method's emission peaks were 0.15 to 0.9 eV too low.", "With the Fermi level less than 0.45 eV above the valence-band top its energy is below zero, so it would form until it had pushed the Fermi level back.", "The level (0/−1) lies inside r²SCAN's own conduction band, and would leave the gap if it moved with that edge to HSE06's. Only the nearest neighbours are listed, so longer bonds may be left out. HSE06 often makes so wide a gap too narrow, by a few tenths of an eV or, in the widest, by over 2 eV, so levels may lie further from one edge or both than is given, and one just inside the true gap may be missed. The edges' error also passes into the formation energies of charged states, and of those with a shallow or localised carrier."]}, "run_times": {"this_property": ["Our DFT code, r²SCAN single point (18 atoms, 32 k-points): 9 s on 4 vCPUs (AMD EPYC).", "Our DFT code, HSE06 single point with band energies (18 atoms, 32 k-points, bands at 2 k-points): 71 s on 16 vCPUs (AMD EPYC).", "Our DFT code, r²SCAN single point with band energies (18 atoms, 80 k-points, bands at 4 k-points): 12 s on 4 vCPUs (AMD EPYC).", "Our DFT code, r²SCAN DFPT Γ-point phonons, permittivity and Born charges with their ground state (18 atoms, 54 k-points, further k-points of its own for the field's response): 44 s on 16 vCPUs (AMD EPYC).", "pydefect, finite-size charge corrections, 10 runs: 2 to 3 s each on 4 vCPUs (AMD EPYC), summing to 24 s.", "Our DFT code, r²SCAN single point, 4 runs (72 atoms, 1 k-point): from 28 s (charged cell) to 67 s (spin-polarised) on 4 vCPUs (Intel Xeon), summing to 2.7 min.", "Its runs, timed or not, include those on the perfect crystal, and any on an element, but not those behind its hull of competing phases."]}}